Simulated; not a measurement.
{"formula": "MgMoO4", "space_group": "P2/c", "property": "relaxed structure and ground state", "method": {"name": "LDA", "program": "dft", "in_general": "The crystal is relaxed with density functional theory in a plane-wave PAW code, using LDA, the local density approximation, with spin. DFT starts from a learned potential's guess (PET-MAD or PET-OMat) where that lies near the starting structure, and from the starting structure too where the guess goes far. A few collinear magnetic orders are tried wherever a moment survives, and the relaxation keeps the starting symmetry unless such an order lowers it. All this is at 0 K, for perfectly ordered crystals, without zero-point energy, spin–orbit coupling, a Hubbard U or long-range dispersion forces.", "caveats": ["Its PAW files were made for PBE, and in tests two programs' LDA formation energies typically differed by 0.01 eV per atom, and by 0.02 in oxides.", "This is the dense wolframite form. The usual form is in C2/m, and is calculated apart."]}, "structure": {"cell": {"a": 4.639, "b": 5.616, "c": 4.836, "beta": 89.96}, "sites": [["Mg", "2e", 0, 0.1748, 0.25], ["Mo", "2f", 0.5, 0.6876, 0.25], ["O", "4g", 0.2416, 0.1203, 0.5981], ["O", "4g", 0.2833, 0.3942, 0.0629]], "relaxed_in": "LDA", "starting_structure": "a calculated one from the Materials Cloud three-dimensional crystals database, as copied in the data set Massive Atomic Diversity", "before_relaxation": {"space_group": "P2/c", "cell": {"a": 4.697, "b": 5.69, "c": 4.884, "beta": 90.06}, "sites": [["Mg", "2e", 0, 0.1768, 0.25], ["Mo", "2f", 0.5, 0.6878, 0.25], ["O", "4g", 0.2428, 0.1214, 0.599], ["O", "4g", 0.2844, 0.3942, 0.0609]]}}, "values": {"volume_Å3_per_atom": 10.5, "density_g_per_cm3": 4.86, "formation_energy_eV_per_atom": -2.614, "band_gap_eV": 2.58, "least_direct_gap_eV": 2.67, "magnetic_order": "none"}, "notes_on_the_results": {"notes": ["Relaxed MgMoO₄: space group P2/c, 12 atoms in the primitive cell, 10.50 Å³ per atom, 4.86 g/cm³", "Neighbours: Mg has 6 O (2 at 2.02, 2 at 2.05 and 2 at 2.13 Å) [MgO₆ octahedron, angles 78 to 105°]. Mo has 6 O (2 at 1.77, 2 at 1.87 and 2 at 2.13 Å) [MoO₆ octahedron, uneven bonds, angles 74 to 105°]. O1 has 1 Mo at 1.77 Å and 2 Mg at 2.05 and 2.13 Å. O2 has 2 Mo at 1.87 and 2.13 Å and 1 Mg at 2.02 Å. The shortest Mg–Mg distance is 3.11 Å, Mo–Mo 3.21 Å and Mg–Mo 3.44 Å.", "Formation energy: −2.614 eV per atom, from hcp Mg (space group P6_3/mmc), bcc Mo (space group Im-3m) and O₂ molecules.", "Magnetism: no moments survive from a start with parallel spins.", "Band gap (LDA): 2.58 eV, indirect, from the zone-boundary point k = (0.5, 0, 0) to the zone-boundary point k = (0, 0.5, 0). The least direct gap is 2.67 eV, at the zone-boundary point k = (0, 0.5, 0). Here k is in the reciprocal axes of the conventional cell."]}, "run_times": {"this_calculation": ["LDA single point, 2 runs (12 atoms): 11 s (300 k-points) and 19 s (72 k-points, spin-polarised) on 4 vCPUs (Intel Xeon).", "LDA relaxation (12 atoms, 72 k-points, 7 steps): 13 s on 4 vCPUs (Intel Xeon).", "LDA single point with band energies, 2 runs (12 atoms, 72 k-points): 7 s (bands at 20 k-points) and 15 s (bands at 163 k-points) on 4 vCPUs (Intel Xeon).", "Together these used 4.3 vCPU-minutes."]}}